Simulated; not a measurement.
{"material": "amorphous Nb₀.₇Si₀.₃O₂.₃₅ on Ge₇Sn", "family": "amorphous insulators on silicon, germanium and other cubic channels", "design": {"channel": "Ge7Sn", "host": "Nb", "guest": "Si", "share": 0.3, "nitrogen": 0}, "what": "one periodic stack of amorphous Nb₀.₇Si₀.₃O₂.₃₅ and Ge₇Sn(001), with two interfaces", "formula": "Nb28Sn12Ge76O110Si12", "method": "A stack is periodic, with two abrupt interfaces on Ge₇Sn(001), and has no native oxide, interlayer, hydrogen or fixed charge. The insulator has just enough extra anions to take the electrons of the faces' cut bonds. The channel is an unstrained, ordered cell of eight atoms, and not a random alloy. The insulator was melted and quenched between the faces by the learned potential PET-MAD, with every mass set to 25 u, under restraints that keep the channel whole, its back bonds free of anions, the anions apart and the film unpolarised. Then r²SCAN relaxed it for up to about eight steps at one k-point, with the channel's inner planes held, and lined up the two sides by the potentials at their atoms. The insulator's edges are medians over 6 cells of the glass alone, which PET-MAD quenched and r²SCAN relaxed. They are from PBE0 with 1/ε∞ of exact exchange, in one snapshot of PET-MAD's zero-point and 300 K vibrations. The channel's edges are HSE06's at r²SCAN's lattice, with the valence edge raised as spin–orbit coupling raises r²SCAN's. The code is our DFT code, but for the channel's lattice and spin–orbit shift and the glass's ε∞, which are VASP's.", "check_against_measurements": {"summary": "This method failed its check, against internal photoemission from one group on 12 channels and photoemission from seven groups on silicon. Between channels, a change in the insulator's conduction edge over the channel's valence edge was 0.68 eV off (root mean square), where 0.5 was allowed and predicting no change gives 0.70. A change of insulator was 0.69 eV off for electrons, against 0.64, and 0.87 for holes, against 0.92. Without silica, both were about twice as far off as predicting no change. Against internal photoemission, the conduction edges of insulators other than silica lay 0.5 eV too low on silicon, on average, and 0.5 eV too high on germanium. Barriers for holes were 0.7 eV too high on average, and Al₂O₃'s and HfO₂'s on silicon 0.9 to 2.3 eV too high. Nine of the alloy channels weren't compared, SiGe among them. The channel's gap, which the barrier for electrons subtracts, is unchecked, as are the density, the permittivity and the bonds.", "properties": {}}, "caveats": ["The potential feels no long-range field, and it sets where the ions near the interface end up, and so the interface's dipole. Melting eight pairs again in r²SCAN moved their mean barriers by up to 0.7 eV, and the standard errors leave that out.", "A stack has a gap if r²SCAN gives it over 0.3 eV at its one k-point. The others are averaged in, and the mean is unsound if they are the majority.", "By our own rule, a cell is partly crystallised if its cations' strongest Bragg peak is over half a perfect crystal's. Glassy ones have 0.15 to 0.4 of it, and some lie between.", "The hybrid's gaps of these glasses can miss those of real films by about 2 eV either way. Silica's is 9.9 eV against a measured 8.9 (Afanas'ev and Stesmans, 2000)."], "caution": "Some of these results are doubtful; see the notes after them.", "this_stack": {"electron_barrier_ev": 1.878, "hole_barrier_ev": 3.815, "r2scan_gap_at_one_k_point_ev": 0.768}, "mean_of_all_stacks": {"electron_barrier_ev": 1.64, "hole_barrier_ev": 4.055, "percent_with_a_gap": 70.0}, "partly_crystallised": false, "strongest_bragg_peak_of_the_cations": 0.184, "mean_atom_of_the_channel_faces": {"bonds_to_insulator_anions": 2.062, "bonds_to_insulator_cations": 0.0, "bonds_along_the_face": 0.0, "share_with_under_four_bonds": 0.062}, "largest_force_left_ev_angstrom": 0.139, "quench_ps": 13.8, "structure_from_learned_potential": {"lattice_angstrom": [[11.592, 0.0, 0.0], [0.0, 11.592, 0.0], [0.0, 0.0, 37.628]], "sites_fractional": [["Ge", 0.9721, 0.9708, 0.3876], ["Ge", 0.2614, 0.3014, 0.4119], ["Ge", 0.9371, 0.502, 0.4023], ["Ge", 0.2734, 0.776, 0.3894], ["Ge", 0.4624, 0.9919, 0.3835], ["Ge", 0.7787, 0.2814, 0.3852], ["Ge", 0.4998, 0.4855, 0.3958], ["Ge", 0.7414, 0.7847, 0.3792], ["Ge", 0.1614, 0.3486, 0.3488], ["Sn", 0.3419, 0.1589, 0.3503], ["Ge", 0.1267, 0.8735, 0.3505], ["Sn", 0.3839, 0.6235, 0.3513], ["Ge", 0.627, 0.3822, 0.3501], ["Sn", 0.8775, 0.1255, 0.3465], ["Ge", 0.6072, 0.8928, 0.3429], ["Sn", 0.8754, 0.6308, 0.3479], ["Ge", 0.0125, 0.2562, 0.309], ["Ge", 0.2442, 0.0004, 0.3098], ["Ge", 0.0095, 0.7554, 0.3089], ["Ge", 0.2517, 0.4967, 0.3097], ["Ge", 0.5039, 0.2551, 0.3106], ["Ge", 0.7451, 0.0002, 0.3069], ["Ge", 0.5023, 0.7517, 0.3076], ["Ge", 0.7465, 0.4987, 0.3088], ["Ge", 0.125, 0.125, 0.2708], ["Ge", 0.375, 0.375, 0.2708], ["Ge", 0.125, 0.625, 0.2708], ["Ge", 0.375, 0.875, 0.2708], ["Ge", 0.625, 0.125, 0.2708], ["Ge", 0.875, 0.375, 0.2708], ["Ge", 0.625, 0.625, 0.2708], ["Ge", 0.875, 0.875, 0.2708], ["Ge", 0.0041, 0.9959, 0.2336], ["Ge", 0.2459, 0.2541, 0.2336], ["Ge", 0.0041, 0.4959, 0.2336], ["Ge", 0.2459, 0.7541, 0.2336], ["Ge", 0.5041, 0.9959, 0.2336], ["Ge", 0.7459, 0.2541, 0.2336], ["Ge", 0.5041, 0.4959, 0.2336], ["Ge", 0.7459, 0.7541, 0.2336], ["Ge", 0.125, 0.375, 0.1938], ["Sn", 0.375, 0.125, 0.1938], ["Ge", 0.125, 0.875, 0.1938], ["Sn", 0.375, 0.625, 0.1938], ["Ge", 0.625, 0.375, 0.1938], ["Sn", 0.875, 0.125, 0.1938], ["Ge", 0.625, 0.875, 0.1938], ["Sn", 0.875, 0.625, 0.1938], ["Ge", 0.0041, 0.2541, 0.154], ["Ge", 0.2459, 0.9959, 0.154], ["Ge", 0.0041, 0.7541, 0.154], ["Ge", 0.2459, 0.4959, 0.154], ["Ge", 0.5041, 0.2541, 0.154], ["Ge", 0.7459, 0.9959, 0.154], ["Ge", 0.5041, 0.7541, 0.154], ["Ge", 0.7459, 0.4959, 0.154], ["Ge", 0.125, 0.125, 0.1168], ["Ge", 0.375, 0.375, 0.1168], ["Ge", 0.125, 0.625, 0.1168], ["Ge", 0.375, 0.875, 0.1168], ["Ge", 0.625, 0.125, 0.1168], ["Ge", 0.875, 0.375, 0.1168], ["Ge", 0.625, 0.625, 0.1168], ["Ge", 0.875, 0.875, 0.1168], ["Ge", 0.0096, 0.9973, 0.077], ["Ge", 0.2438, 0.2503, 0.0777], ["Ge", 0.0021, 0.5019, 0.0791], ["Ge", 0.2447, 0.7555, 0.078], ["Ge", 0.499, 0.998, 0.0788], ["Ge", 0.7517, 0.2492, 0.0793], ["Ge", 0.5074, 0.4984, 0.0794], ["Ge", 0.7441, 0.7524, 0.0791], ["Ge", 0.1303, 0.3884, 0.0407], ["Sn", 0.3589, 0.1069, 0.0351], ["Ge", 0.1332, 0.8773, 0.0347], ["Sn", 0.3938, 0.6432, 0.0395], ["Ge", 0.6339, 0.3765, 0.0419], ["Sn", 0.885, 0.1317, 0.0365], ["Ge", 0.6142, 0.8679, 0.0413], ["Sn", 0.8699, 0.6237, 0.037], ["Ge", 0.993, 0.2943, 0.9996], ["Ge", 0.2812, 0.9483, 0.9849], ["Ge", 0.9779, 0.7804, 0.9994], ["Ge", 0.2834, 0.4854, 0.0024], ["Ge", 0.4834, 0.2735, 0.0094], ["Ge", 0.7575, 0.9765, 0.0048], ["Ge", 0.5062, 0.7585, 0.986], ["Ge", 0.7653, 0.469, 0.9965], ["O", 0.6663, 0.5908, 0.6157], ["O", 0.3866, 0.8446, 0.9718], ["O", 0.5835, 0.6184, 0.9035], ["O", 0.0109, 0.781, 0.4414], ["Nb", 0.6266, 0.7148, 0.5831], ["Nb", 0.1683, 0.2464, 0.9207], ["Nb", 0.4478, 0.7262, 0.7497], ["O", 0.5827, 0.8359, 0.6145], ["O", 0.3382, 0.0238, 0.8108], ["O", 0.0279, 0.7365, 0.9566], ["O", 0.1452, 0.643, 0.8923], ["Si", 0.2219, 0.9939, 0.9], ["O", 0.5051, 0.067, 0.7638], ["Nb", 0.4443, 0.2698, 0.9284], ["O", 0.4795, 0.8465, 0.7872], ["O", 0.6592, 0.7165, 0.4124], ["O", 0.221, 0.1302, 0.8891], ["O", 0.0381, 0.5353, 0.8377], ["O", 0.9631, 0.6168, 0.4881], ["O", 0.5136, 0.4198, 0.9264], ["O", 0.6508, 0.9528, 0.7382], ["O", 0.9309, 0.3029, 0.8476], ["Si", 0.0802, 0.0458, 0.6977], ["O", 0.0524, 0.7213, 0.795], ["O", 0.7888, 0.7643, 0.4653], ["O", 0.5074, 0.6764, 0.5592], ["O", 0.8949, 0.9049, 0.9139], ["Si", 0.8701, 0.629, 0.7006], ["O", 0.5368, 0.2238, 0.9674], ["O", 0.308, 0.196, 0.9475], ["O", 0.4899, 0.6151, 0.9665], ["O", 0.5762, 0.1677, 0.487], ["O", 0.6086, 0.6953, 0.7452], ["O", 0.9364, 0.5502, 0.9097], ["O", 0.1632, 0.0579, 0.733], ["Nb", 0.257, 0.1932, 0.7156], ["O", 0.424, 0.1448, 0.7039], ["O", 0.816, 0.5291, 0.4312], ["O", 0.3898, 0.5869, 0.7193], ["O", 0.8291, 0.7083, 0.7339], ["O", 0.4487, 0.6133, 0.7889], ["Nb", 0.1144, 0.7017, 0.8419], ["Si", 0.7107, 0.5707, 0.8305], ["Si", 0.7331, 0.7044, 0.7646], ["O", 0.8949, 0.2998, 0.7144], ["O", 0.2404, 0.5985, 0.8222], ["Nb", 0.6996, 0.6115, 0.4515], ["O", 0.145, 0.7306, 0.6482], ["Si", 0.4046, 0.1265, 0.789], ["Nb", 0.859, 0.709, 0.5163], ["O", 0.9898, 0.0052, 0.4333], ["Si", 0.0625, 0.7786, 0.679], ["O", 0.8618, 0.8747, 0.9866], ["O", 0.7628, 0.5691, 0.6799], ["O", 0.7211, 0.2416, 0.427], ["Nb", 0.3819, 0.8896, 0.8363], ["Nb", 0.0067, 0.3899, 0.7408], ["Nb", 0.3941, 0.5599, 0.8319], ["O", 0.1362, 0.506, 0.7565], ["Nb", 0.8879, 0.8994, 0.4595], ["Si", 0.2609, 0.6898, 0.6284], ["O", 0.6113, 0.8466, 0.8958], ["O", 0.7136, 0.3127, 0.7942], ["O", 0.7565, 0.5953, 0.7905], ["O", 0.685, 0.6952, 0.8484], ["O", 0.737, 0.0293, 0.8912], ["Nb", 0.6264, 0.9467, 0.7879], ["O", 0.9768, 0.7533, 0.8647], ["O", 0.4621, 0.7371, 0.8538], ["Si", 0.5707, 0.5416, 0.9389], ["Nb", 0.9539, 0.4485, 0.8668], ["O", 0.3587, 0.7902, 0.6354], ["O", 0.9124, 0.0817, 0.8398], ["O", 0.516, 0.3766, 0.7575], ["O", 0.2136, 0.9722, 0.9428], ["O", 0.3708, 0.887, 0.4033], ["Si", 0.8515, 0.1693, 0.7224], ["O", 0.101, 0.3932, 0.8985], ["O", 0.5476, 0.0418, 0.4195], ["O", 0.7185, 0.2283, 0.8543], ["O", 0.1333, 0.298, 0.728], ["O", 0.713, 0.1571, 0.709], ["O", 0.9292, 0.8632, 0.5059], ["O", 0.9503, 0.5275, 0.7162], ["O", 0.3122, 0.5702, 0.6463], ["Si", 0.6449, 0.5784, 0.6579], ["Si", 0.5837, 0.7254, 0.8764], ["O", 0.0913, 0.2644, 0.9647], ["O", 0.8049, 0.5003, 0.8529], ["O", 0.3007, 0.353, 0.9073], ["O", 0.9132, 0.3545, 0.394], ["Nb", 0.1275, 0.6269, 0.5481], ["O", 0.2264, 0.7068, 0.4282], ["O", 0.945, 0.0849, 0.7028], ["O", 0.6942, 0.51, 0.9572], ["O", 0.7473, 0.7578, 0.5512], ["O", 0.8571, 0.1449, 0.7652], ["O", 0.9723, 0.6825, 0.5536], ["O", 0.2859, 0.7432, 0.7636], ["O", 0.5908, 0.4969, 0.8304], ["O", 0.7292, 0.5986, 0.5002], ["Nb", 0.5499, 0.3534, 0.8012], ["O", 0.5116, 0.1743, 0.8936], ["O", 0.3956, 0.4063, 0.8239], ["O", 0.8801, 0.3792, 0.9804], ["O", 0.3856, 0.3774, 0.9894], ["O", 0.3252, 0.35, 0.6921], ["Nb", 0.4962, 0.8306, 0.6595], ["O", 0.4881, 0.2013, 0.8159], ["Nb", 0.5696, 0.0745, 0.7122], ["O", 0.008, 0.1569, 0.9086], ["O", 0.5564, 0.9818, 0.6714], ["O", 0.3585, 0.5574, 0.8853], ["Nb", 0.3935, 0.487, 0.6823], ["O", 0.1801, 0.6714, 0.5011], ["O", 0.1064, 0.7277, 0.7169], ["O", 0.6314, 0.8049, 0.9644], ["O", 0.0688, 0.9172, 0.6805], ["O", 0.5402, 0.9698, 0.8385], ["Nb", 0.2294, 0.5136, 0.9094], ["O", 0.9461, 0.3422, 0.7827], ["O", 0.5674, 0.5222, 0.4373], ["Nb", 0.837, 0.2211, 0.8104], ["O", 0.5781, 0.6965, 0.6704], ["O", 0.1649, 0.1352, 0.675], ["Nb", 0.6504, 0.1156, 0.4514], ["O", 0.731, 0.8218, 0.7889], ["O", 0.2326, 0.5267, 0.9588], ["Nb", 0.945, 0.7091, 0.9136], ["O", 0.9366, 0.7187, 0.674], ["O", 0.4342, 0.8218, 0.7077], ["O", 0.5512, 0.4763, 0.6669], ["Nb", 0.953, 0.0329, 0.8845], ["O", 0.8426, 0.8831, 0.4012], ["O", 0.0994, 0.9529, 0.8822], ["O", 0.3393, 0.9407, 0.8828], ["O", 0.1208, 0.4807, 0.5486], ["Nb", 0.1499, 0.6617, 0.7595], ["O", 0.7128, 0.0159, 0.9611], ["O", 0.2281, 0.673, 0.5871], ["Nb", 0.7285, 0.8864, 0.9295], ["O", 0.3916, 0.3841, 0.4086], ["O", 0.0628, 0.5241, 0.4274], ["O", 0.769, 0.011, 0.4666], ["O", 0.3164, 0.1965, 0.7645], ["O", 0.2339, 0.8152, 0.8357], ["Nb", 0.6299, 0.1032, 0.8624], ["O", 0.7934, 0.7254, 0.9256], ["O", 0.7037, 0.0694, 0.8112], ["Nb", 0.0943, 0.6588, 0.4573]]}, "structure_after_r2scan": {"lattice_angstrom": [[11.592, 0.0, 0.0], [0.0, 11.592, 0.0], [0.0, 0.0, 37.628]], "sites_fractional": [["Ge", 0.9734, 0.9665, 0.3883], ["Ge", 0.2616, 0.2996, 0.4075], ["Ge", 0.9407, 0.4978, 0.4032], ["Ge", 0.2749, 0.7754, 0.3888], ["Ge", 0.4676, 0.987, 0.3841], ["Ge", 0.7783, 0.2778, 0.3858], ["Ge", 0.5011, 0.4803, 0.3938], ["Ge", 0.7446, 0.7793, 0.3801], ["Ge", 0.1572, 0.3528, 0.3475], ["Sn", 0.3472, 0.1525, 0.3504], ["Ge", 0.1264, 0.8725, 0.3512], ["Sn", 0.385, 0.623, 0.3516], ["Ge", 0.6293, 0.3783, 0.3502], ["Sn", 0.8796, 0.1227, 0.348], ["Ge", 0.6119, 0.8887, 0.3432], ["Sn", 0.8787, 0.6256, 0.3481], ["Ge", 0.0113, 0.256, 0.3089], ["Ge", 0.2439, 0.9994, 0.3096], ["Ge", 0.0101, 0.7553, 0.3089], ["Ge", 0.2503, 0.4976, 0.3092], ["Ge", 0.504, 0.2536, 0.3101], ["Ge", 0.7466, 0.0004, 0.3069], ["Ge", 0.5027, 0.7511, 0.3074], ["Ge", 0.7455, 0.4965, 0.3087], ["Ge", 0.125, 0.125, 0.2708], ["Ge", 0.375, 0.375, 0.2708], ["Ge", 0.125, 0.625, 0.2708], ["Ge", 0.375, 0.875, 0.2708], ["Ge", 0.625, 0.125, 0.2708], ["Ge", 0.875, 0.375, 0.2708], ["Ge", 0.625, 0.625, 0.2708], ["Ge", 0.875, 0.875, 0.2708], ["Ge", 0.0041, 0.9959, 0.2336], ["Ge", 0.2459, 0.2541, 0.2336], ["Ge", 0.0041, 0.4959, 0.2336], ["Ge", 0.2459, 0.7541, 0.2336], ["Ge", 0.5041, 0.9959, 0.2336], ["Ge", 0.7459, 0.2541, 0.2336], ["Ge", 0.5041, 0.4959, 0.2336], ["Ge", 0.7459, 0.7541, 0.2336], ["Ge", 0.125, 0.375, 0.1938], ["Sn", 0.375, 0.125, 0.1938], ["Ge", 0.125, 0.875, 0.1938], ["Sn", 0.375, 0.625, 0.1938], ["Ge", 0.625, 0.375, 0.1938], ["Sn", 0.875, 0.125, 0.1938], ["Ge", 0.625, 0.875, 0.1938], ["Sn", 0.875, 0.625, 0.1938], ["Ge", 0.0041, 0.2541, 0.154], ["Ge", 0.2459, 0.9959, 0.154], ["Ge", 0.0041, 0.7541, 0.154], ["Ge", 0.2459, 0.4959, 0.154], ["Ge", 0.5041, 0.2541, 0.154], ["Ge", 0.7459, 0.9959, 0.154], ["Ge", 0.5041, 0.7541, 0.154], ["Ge", 0.7459, 0.4959, 0.154], ["Ge", 0.125, 0.125, 0.1168], ["Ge", 0.375, 0.375, 0.1168], ["Ge", 0.125, 0.625, 0.1168], ["Ge", 0.375, 0.875, 0.1168], ["Ge", 0.625, 0.125, 0.1168], ["Ge", 0.875, 0.375, 0.1168], ["Ge", 0.625, 0.625, 0.1168], ["Ge", 0.875, 0.875, 0.1168], ["Ge", 0.0096, 0.998, 0.0769], ["Ge", 0.2425, 0.248, 0.078], ["Ge", 0.0017, 0.5016, 0.0795], ["Ge", 0.2457, 0.7528, 0.0784], ["Ge", 0.5003, 0.9963, 0.0788], ["Ge", 0.7504, 0.2495, 0.0798], ["Ge", 0.504, 0.5001, 0.0796], ["Ge", 0.7431, 0.7534, 0.0796], ["Ge", 0.125, 0.3822, 0.0415], ["Sn", 0.3594, 0.1062, 0.035], ["Ge", 0.1308, 0.8723, 0.0351], ["Sn", 0.3869, 0.6378, 0.0382], ["Ge", 0.6292, 0.3748, 0.043], ["Sn", 0.8801, 0.1298, 0.0365], ["Ge", 0.6155, 0.8669, 0.041], ["Sn", 0.8662, 0.6228, 0.0376], ["Ge", 0.9858, 0.2926, 0.0011], ["Ge", 0.2785, 0.9459, 0.9872], ["Ge", 0.9731, 0.7789, 0.0008], ["Ge", 0.2748, 0.4781, 0.0046], ["Ge", 0.4814, 0.2715, 0.0098], ["Ge", 0.7569, 0.9742, 0.0054], ["Ge", 0.5067, 0.7578, 0.9895], ["Ge", 0.7582, 0.4688, 0.9987], ["O", 0.6346, 0.5836, 0.6112], ["O", 0.3919, 0.8519, 0.9752], ["O", 0.5869, 0.6038, 0.9023], ["O", 0.0157, 0.7746, 0.4454], ["Nb", 0.6036, 0.7129, 0.5797], ["Nb", 0.1565, 0.244, 0.9209], ["Nb", 0.4207, 0.7033, 0.7493], ["O", 0.5506, 0.8227, 0.6139], ["O", 0.317, 0.0089, 0.8104], ["O", 0.0185, 0.7266, 0.9582], ["O", 0.1193, 0.633, 0.897], ["Si", 0.2223, 0.9881, 0.9013], ["O", 0.4799, 0.0545, 0.7627], ["Nb", 0.4305, 0.2717, 0.9299], ["O", 0.4528, 0.8275, 0.7862], ["O", 0.6593, 0.7176, 0.4137], ["O", 0.2231, 0.1248, 0.8917], ["O", 0.0143, 0.5276, 0.8381], ["O", 0.9794, 0.6228, 0.4966], ["O", 0.504, 0.4191, 0.9288], ["O", 0.6179, 0.9348, 0.7351], ["O", 0.9102, 0.2956, 0.8455], ["Si", 0.0535, 0.0373, 0.6935], ["O", 0.0355, 0.7136, 0.7976], ["O", 0.7944, 0.7571, 0.4654], ["O", 0.4894, 0.6785, 0.5532], ["O", 0.8645, 0.9535, 0.9101], ["Si", 0.8395, 0.6165, 0.6953], ["O", 0.5269, 0.2199, 0.9672], ["O", 0.2947, 0.2017, 0.9502], ["O", 0.4859, 0.6211, 0.9653], ["O", 0.5825, 0.1601, 0.4888], ["O", 0.5805, 0.6653, 0.7491], ["O", 0.9111, 0.5311, 0.9123], ["O", 0.1382, 0.042, 0.7288], ["Nb", 0.2319, 0.1804, 0.714], ["O", 0.3935, 0.1285, 0.7033], ["O", 0.8196, 0.5329, 0.4314], ["O", 0.374, 0.5661, 0.7177], ["O", 0.7943, 0.6927, 0.7289], ["O", 0.3997, 0.599, 0.7914], ["Nb", 0.0987, 0.6828, 0.8437], ["Si", 0.7041, 0.566, 0.8299], ["Si", 0.7112, 0.6892, 0.7629], ["O", 0.8671, 0.2889, 0.7123], ["O", 0.2224, 0.5666, 0.8375], ["Nb", 0.699, 0.6086, 0.4515], ["O", 0.1164, 0.7121, 0.65], ["Si", 0.3792, 0.1135, 0.788], ["Nb", 0.8494, 0.7075, 0.5191], ["O", 0.9931, 0.9969, 0.4342], ["Si", 0.025, 0.7748, 0.6753], ["O", 0.8673, 0.8809, 0.9871], ["O", 0.7339, 0.5541, 0.6745], ["O", 0.7176, 0.2402, 0.4274], ["Nb", 0.366, 0.8737, 0.8347], ["Nb", 0.9799, 0.3806, 0.7376], ["Nb", 0.3842, 0.5529, 0.8378], ["O", 0.0996, 0.5084, 0.7541], ["Nb", 0.8916, 0.8922, 0.4611], ["Si", 0.2266, 0.6744, 0.6266], ["O", 0.591, 0.8328, 0.8971], ["O", 0.6952, 0.3051, 0.792], ["O", 0.7552, 0.5906, 0.7903], ["O", 0.6801, 0.6913, 0.8478], ["O", 0.6659, 0.0275, 0.894], ["Nb", 0.6018, 0.9347, 0.7863], ["O", 0.972, 0.7522, 0.8684], ["O", 0.4562, 0.7192, 0.8534], ["Si", 0.5651, 0.5402, 0.9399], ["Nb", 0.9386, 0.4341, 0.8679], ["O", 0.3264, 0.7734, 0.6351], ["O", 0.8932, 0.0765, 0.8378], ["O", 0.4844, 0.3674, 0.7628], ["O", 0.2149, 0.9666, 0.9441], ["O", 0.3734, 0.8838, 0.4035], ["Si", 0.8257, 0.1579, 0.7207], ["O", 0.0881, 0.3889, 0.8973], ["O", 0.5494, 0.0355, 0.4209], ["O", 0.6937, 0.2168, 0.8509], ["O", 0.1084, 0.2903, 0.7269], ["O", 0.6879, 0.1403, 0.708], ["O", 0.9239, 0.86, 0.5088], ["O", 0.9236, 0.5175, 0.7106], ["O", 0.2803, 0.5549, 0.6444], ["Si", 0.6144, 0.5641, 0.6532], ["Si", 0.5781, 0.7138, 0.8765], ["O", 0.0763, 0.2628, 0.964], ["O", 0.79, 0.4903, 0.8536], ["O", 0.2878, 0.3532, 0.9073], ["O", 0.9121, 0.3506, 0.3958], ["Nb", 0.0943, 0.6119, 0.544], ["O", 0.23, 0.705, 0.4281], ["O", 0.9191, 0.0745, 0.7008], ["O", 0.6876, 0.51, 0.9593], ["O", 0.7275, 0.7623, 0.5502], ["O", 0.8353, 0.1343, 0.7634], ["O", 0.941, 0.6694, 0.5593], ["O", 0.2523, 0.7223, 0.758], ["O", 0.5815, 0.4986, 0.8266], ["O", 0.7307, 0.593, 0.5005], ["Nb", 0.535, 0.3427, 0.8045], ["O", 0.4832, 0.1837, 0.8915], ["O", 0.3997, 0.3965, 0.8356], ["O", 0.8727, 0.3791, 0.983], ["O", 0.3823, 0.3765, 0.9912], ["O", 0.3018, 0.336, 0.69], ["Nb", 0.4653, 0.8143, 0.658], ["O", 0.4635, 0.1867, 0.8155], ["Nb", 0.5428, 0.0586, 0.7108], ["O", 0.0079, 0.1628, 0.9042], ["O", 0.5224, 0.967, 0.6702], ["O", 0.3518, 0.5662, 0.8932], ["Nb", 0.3678, 0.4727, 0.6789], ["O", 0.1906, 0.6492, 0.5017], ["O", 0.0515, 0.7435, 0.7167], ["O", 0.6319, 0.8011, 0.9647], ["O", 0.0386, 0.9135, 0.6728], ["O", 0.5224, 0.9543, 0.8364], ["Nb", 0.2205, 0.5105, 0.9118], ["O", 0.9251, 0.3316, 0.7799], ["O", 0.5714, 0.517, 0.435], ["Nb", 0.817, 0.2109, 0.8086], ["O", 0.5459, 0.6781, 0.6682], ["O", 0.1373, 0.1315, 0.6727], ["Nb", 0.6535, 0.1109, 0.4521], ["O", 0.7082, 0.8114, 0.7848], ["O", 0.2177, 0.5161, 0.9612], ["Nb", 0.9432, 0.6856, 0.9152], ["O", 0.9008, 0.7118, 0.669], ["O", 0.4133, 0.8014, 0.7083], ["O", 0.5234, 0.4591, 0.6617], ["Nb", 0.9597, 0.0334, 0.8807], ["O", 0.8479, 0.8752, 0.4016], ["O", 0.1014, 0.9459, 0.8826], ["O", 0.3323, 0.9278, 0.8817], ["O", 0.0919, 0.4666, 0.548], ["Nb", 0.1071, 0.664, 0.7556], ["O", 0.7007, 0.0155, 0.9633], ["O", 0.1894, 0.6616, 0.5858], ["Nb", 0.7073, 0.8932, 0.9288], ["O", 0.392, 0.3815, 0.4072], ["O", 0.0617, 0.5191, 0.4309], ["O", 0.7719, 0.0041, 0.4659], ["O", 0.2879, 0.1815, 0.7639], ["O", 0.2265, 0.7893, 0.8345], ["Nb", 0.5897, 0.1016, 0.8597], ["O", 0.8012, 0.75, 0.9224], ["O", 0.6796, 0.0562, 0.8074], ["Nb", 0.1065, 0.6537, 0.4585]]}, "definitions": "The barrier for holes is the channel's valence edge less the insulator's, and that for electrons is the insulator's conduction edge less the channel's. By our own rule, the glass's valence edge passes over one filled level for every 20 anions, which in oxides usually puts it 0.2 to 0.7 eV under the highest, and with nitrogen can put it further. Its conduction edge passes over up to as many empty levels that are spread over fewer than ten atoms.", "notes_on_the_results": {"caveats": ["The channel has next to no gap in this calculation, and any that the real one has would lower the barrier for electrons."]}, "run_times": ["r²SCAN and HSE06 on the channel's crystal in our DFT code (8 atoms): 55 s on 16 vCPUs (Intel Xeon).", "melt, quench and vibrations of the glass with PET-MAD, 6 runs (104 atoms): 1,826 to 2,383 s each on 4 vCPUs (AMD EPYC, Intel Xeon).", "r²SCAN relaxation of the glass in our DFT code, 6 runs (104 atoms): 190 to 416 s each on 16 vCPUs (AMD EPYC).", "levels of the glass in our DFT code, once with HSE06 and twice with dielectric-dependent PBE0, 6 runs (104 atoms): 345 to 528 s each on 16 vCPUs (AMD EPYC).", "melt and quench of the insulator on the channel with PET-MAD, 10 runs (238 atoms): 558 to 3,204 s each on 16 vCPUs (AMD EPYC, Intel Xeon).", "r²SCAN relaxation of the stack in our DFT code, 10 runs (238 atoms): 328 to 592 s each on 16 vCPUs (AMD EPYC, Intel Xeon)."]}